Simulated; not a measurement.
{"step": "CH3NC(CH3)O* → CH3C(O)NCH2* + H*", "face": "Ni(111)", "about": "Part of a network of reactions for the thermal atomic layer deposition of Ni on itself. The slab was cut from the crystal at rev-vdW-DF2's lattice (a = 3.497 Å), and is 6.1 Å thick, with its lowest 50% of atoms held. It's a magnet in rev-vdW-DF2, with up to 0.7 μB on an atom, and the learned potentials that proposed its structures take no spin. In rev-vdW-DF2's tests of this slab with Cl, CO and an adatom, a finer k-mesh than the energies' moved an energy of adsorption by up to 0.01 eV (0.8%), a wider cell (where the site was the same) by 0.007 eV (0.4%), and more held layers by 0.01 eV (0.6%), where the percentages are of those energies' mean size. r²SCAN+rVV10 makes the clean slab a stronger magnet than rev-vdW-DF2 does (0.81 μB an atom against 0.65), and can stand apart on it: counted from CH₄ and H₂, it puts a C atom 0.48 eV higher, against at most 0.13 on the pure metals without spin.", "method": "Plane-wave PAW DFT in our DFT code. rev-vdW-DF2 made the structures and vibrations, from starts that learned potentials proposed, and r²SCAN+rVV10, optB88-vdW and RPBE are single points on those structures. optB88-vdW is close kin to rev-vdW-DF2, so their agreement shows little, and RPBE has no dispersion, so it binds large fragments too weakly. A star marks what is adsorbed. Each fragment is alone in its cell on a clean face, where a film that grows is crowded and rough. Energies are electronic, with no zero-point energy unless they say so. The slab is Ni64, with its lowest 32 atoms held, in a cell of 0.85 nm² by 22.5 Å, with a dipole correction. Its k-mesh is 2×2 shifted for structures and 3×3 shifted for energies, which are extrapolated from a Gaussian smearing of 0.2 eV. Each energy had a search for lower electronic states. rev-vdW-DF2's also tested for a magnet, and the other methods have spin only where it found one. Wavenumbers are with the slab held still, so by the reduced mass the stretch of a bond to one of its atoms is too low, by up to about half where that atom is much the lighter. Reactants and products are each at their lowest found, and apart, from runs that aren't among those timed here. Atoms count as bonded within 1.22 times the sum of their covalent radii plus 0.1 Å, and hollows of different stacking aren't told apart.", "search": "The learned potential PET-MAD began 18 scans and 40 guesses with the bonds half made, and refined the lowest, which it also tried at 24 other places. Another learned potential climbed from 32 copies of the lowest tops. DFT tried 2 of the lowest paths, and a lower one may exist. Moves between sites and conformers are taken to be faster than the step. One calculator jumped between all these structures, which is the likely cause of any warning on its trajectory's energy.", "known_errors": ["Against 15 barriers of small molecules on Ru, Rh, Ir and NiAl, derived from measurements (three are those of functionals that match molecular beams, one of them RPBE), the mean absolute error was 0.41 eV (46% of the mean size) in rev-vdW-DF2, 0.50 (55%) in r²SCAN+rVV10, 0.35 (39%) in optB88-vdW and 0.16 (18%) in RPBE. On average rev-vdW-DF2 put the 7 from the gas 0.56 eV (77%) too low, the 5 splittings on the surface 0.29 eV (31%) too low and the 3 recombinations 0.28 eV (22%) too high. In rev-vdW-DF2, 29 differences between them of over 0.2 eV (0.87 on average) were 58% off, and 86% had the right sign. So rev-vdW-DF2 missed our pass mark (0.2 eV and 25%, with differences under 50% off and 85% right in sign). RPBE met it. Trends between faces are barely tested. No measured case had a halogen, a precursor or a large ligand, or was on Mo or a silicide.", "A random 162 steps were searched again on PET-MAD alone, about three times as hard and from another seed. In rev-vdW-DF2 its top was over 0.1 eV lower (about 14% of a typical barrier) in 24, and that much higher in 11. Only 10 of the lower ones were converged saddles that lead to the products, and those were at most 0.5 eV lower.", "As a test of the program alone, VASP made r²SCAN+rVV10 single points on the same structures for 1099 steps of smaller fragments without spin. Its barriers differed from our DFT code's by a mean 0.004 eV (0.6% of their mean size), and by at most 0.03."], "outcome": "The top is a saddle that was converged on DFT's forces, with a negative curvature along its mode. DFT relaxations from its two sides gave the structures before and after it. Those could stop at 0.05 eV/Å, so either may be a shelf and no true minimum.", "top_above_the_reactants_eV": {"rev-vdW-DF2": 0.67, "r²SCAN+rVV10": 0.65, "optB88-vdW": 0.81, "RPBE": 1.0, "range": "0.35 eV, 45% of their mean size (0.16 eV without RPBE)"}, "reaction_energy_eV": {"rev-vdW-DF2": -0.05, "r²SCAN+rVV10": -0.07, "optB88-vdW": 0.06, "RPBE": 0.29, "range": "0.36 eV, 306% of their mean size (0.13 eV without RPBE)", "signs": "differ"}, "rates": {"about": "By transition-state theory, at kT/h over the highest in free energy of the top and the two sides, with no tunnelling, diffusion or count of equivalent paths. Where two fragments meet, a constant is per site, and is to be multiplied by both coverages. The adsorbate's atoms vibrate harmonically on a rigid slab, with imaginary modes and those under 50 cm⁻¹ raised to that, which understates the entropy of what is loosely bound.", "°C": [200, 300, 400], "forward": {"rev-vdW-DF2_zero_point_change_to_the_top_eV": -0.17, "rev-vdW-DF2_prefactor_over_the_top_at_300_°C_per_s": "1.0e+12", "log10_rate_constant_per_s": {"rev-vdW-DF2": [6.6, 7.6, 8.3], "r²SCAN+rVV10": [6.8, 7.8, 8.4], "optB88-vdW": [5.2, 6.4, 7.3], "RPBE": [3.1, 4.7, 5.8], "range": [3.7, 3.1, 2.6], "range_without_RPBE": [1.6, 1.4, 1.1]}}, "backward": {"rev-vdW-DF2_zero_point_change_to_the_top_eV": -0.03, "rev-vdW-DF2_prefactor_over_the_top_at_300_°C_per_s": "1.3e+13", "log10_rate_constant_per_s": {"rev-vdW-DF2": [5.6, 7.0, 7.9], "r²SCAN+rVV10": [5.6, 7.0, 7.9], "optB88-vdW": [5.3, 6.8, 7.7], "RPBE": [5.8, 7.1, 8.1], "range": [0.5, 0.3, 0.4], "range_without_RPBE": [0.3, 0.2, 0.2]}}}, "in_rev-vdW-DF2": {"apart": {"CH3NC(CH3)O*": "N to 1 Ni; O to 1 Ni", "CH3C(O)NCH2*": "C to 1 Ni; N to 2 Ni; O to 1 Ni", "H*": "H to 3 Ni"}, "along_the_path": {"before": {"eV_against_the_top_on_the_structures_mesh": -0.64, "parting_C1–H3_Å": 1.11, "bonded": "N to 2 Ni; O to 1 Ni"}, "top": {"eV_against_the_top_on_the_structures_mesh": 0.0, "parting_C1–H3_Å": 1.53, "bonded": "C to 1 Ni; H to 1 Ni; N to 2 Ni; O to 1 Ni"}, "after": {"eV_against_the_top_on_the_structures_mesh": -0.53, "parting_C1–H3_Å": 2.44, "bonded": "C to 1 Ni; H to 3 Ni; N to 2 Ni; O to 1 Ni"}}, "at_the_top": {"bonds_to_the_slab_Å": {"C1–Ni(s)": [2.07], "H3–Ni(s)": [1.54], "N5–Ni(s)": [2.01, 2.02], "O11–Ni(s)": [1.97]}, "own_bonds_Å": {"C1–N5": 1.45, "N5–C6": 1.36, "C6–C7": 1.5, "C6–O11": 1.26}, "bader_charge_e": -0.59, "bader_charges_e": {"C1": 0.19, "N5": -1.1, "C6": 1.26, "C7": 0.02, "O11": -1.11}, "work_function_eV": {"clean": 5.33, "with_it": 4.06}, "d_band_centre_of_the_bonded_atoms_when_clean_eV": -1.46, "moment_of_the_cell_μB": {"clean": 41.45, "with_it": 41.03}, "largest_move_of_a_slab_atom_Å": 0.13, "wavenumbers_cm-1": "988i 53 130 133 150 162 233 265 285 351 471 541 586 595 756 841 983 1005 1073 1099 1161 1302 1348 1399 1408 1426 1495 1741 2923 2949 2983 3004 3068", "structure_Å": "C1 0.00 0.00 2.06; H2 -0.26 0.76 2.81; H3 0.40 1.23 1.24; H4 0.84 -0.62 2.42; N5 -1.16 -0.76 1.62; C6 -2.08 -1.25 2.49; C7 -1.90 -1.06 3.97; H8 -2.69 -1.60 4.50; H9 -0.91 -1.42 4.29; H10 -1.95 0.01 4.23; O11 -3.09 -1.87 2.07; Ni(s) 0.58 0.23 0.08; Ni(s) -1.99 0.19 0.03; Ni(s) -0.72 -1.94 0.06; Ni(s) -3.26 -1.98 0.11"}}, "run_times": ["a search for a fragment's poses with the learned potential PET-MAD (75 atoms): 777 s on 16 vCPUs (AMD EPYC).", "a search for a step's saddles with the learned potential PET-MAD (75 atoms): 838 s on 16 vCPUs (Intel Xeon).", "rev-vdW-DF2 search for a saddle and its ends in our DFT code, with the learned potential PET-MAD choosing the steps (75 atoms): 1,505 s on 16 vCPUs (Intel Xeon).", "rev-vdW-DF2 relaxation of a slab in our DFT code (64 atoms): 78 s on 16 vCPUs (AMD EPYC).", "rev-vdW-DF2 single point on a slab in our DFT code, with a search for lower electronic states, 3 runs (64 to 75 atoms): 145 to 168 s each on 16 vCPUs (AMD EPYC, Intel Xeon).", "r²SCAN+rVV10 single point on a slab in our DFT code, with a search for lower electronic states, 2 runs (64 to 75 atoms): 550 to 626 s each on 16 vCPUs (AMD EPYC, Intel Xeon).", "optB88-vdW single point on a slab in our DFT code, with a search for lower electronic states, 2 runs (64 to 75 atoms): 158 to 344 s each on 16 vCPUs (AMD EPYC, Intel Xeon).", "RPBE single point on a slab in our DFT code, with a search for lower electronic states, 2 runs (64 to 75 atoms): 146 to 316 s each on 16 vCPUs (AMD EPYC, Intel Xeon).", "searches for saddles and their ends with a learned potential, and not DFT (75 atoms): 23 s on one shared H100.", "rev-vdW-DF2 force constants of an adsorbate by finite differences in our DFT code, 2 runs (75 atoms): 805 to 1,056 s each on 16 vCPUs (AMD EPYC, Intel Xeon)."]}